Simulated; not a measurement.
{"formula": "BaSr2S3", "space_group": "Immm", "property": "lattice thermal conductivity", "of": {"temperature_K": 300}, "method": {"name": "the phonons' Boltzmann equation with three-phonon, four-phonon and isotope scattering, and wave-like tunnelling between branches, on forces from r²SCAN+rVV10", "program": "The DFT code, phono3py 4.13 and FourPhonon 1.3, with our own scripts for the force constants", "known_error": "In our test of r²SCAN near 300 K on 44 crystals that are bonded in three dimensions, it lay typically 13% above single crystals' measured values and 50% above polycrystals', and one in ten was off by a factor of 2."}, "notes": ["Ba and Sr are ordered here on sites with like surroundings, over which a real sample may mix them at random. The conductivity is the ordered model's. Scattering by disorder is left out, so the disordered alloy's may be several times lower, above all where it mixes unlike masses.", "The conductivity is a mean over directions, for the perfect lattice as it is at 0 K, whether or not that survives to this temperature.", "The force constants were fitted to the forces in 156 randomly displaced supercells, with Born charges found by perturbation theory with r²SCAN.", "The strongest bonds set the cubic forces' share, which says little of a loosely held atom.", "The carriers' medians are weighted by the heat that each mode carries, and that of the free path needn't be the product of the other two. These medians follow whichever modes still carry the heat, so more scattering can raise them.", "Branches are counted from the lowest at each wavevector.", "The phonons' mesh has 2,210 wavevectors, and a listed mode's share of the heat is that of all its equivalent wavevectors together. The modes nearest Γ also stand for the longer waves that the mesh misses, so their shares, and those of the lowest frequencies, depend on the mesh.", "Tunnelling between branches is in the conductivity, and is left out of the shares of the heat and of the medians.", "An element's sites are numbered in the order in which the structure lists them.", "Wavevectors q are in the reciprocal axes of the conventional cell.", "The remaining notes are on the crystal's structure and ground state.", "The gap in r²SCAN+rVV10 is typically 20 to 30% too narrow, by our tests."], "caution": "The crystal's structure or ground state is in some doubt; see the notes after the results.", "structure": {"cell": {"a": 4.332, "b": 6.165, "c": 13.056}, "sites": [["Ba", "2a", 0, 0, 0], ["Sr", "4i", 0, 0, 0.3335], ["S", "2d", 0.5, 0, 0.5], ["S", "4j", 0.5, 0, 0.1751]], "relaxed_in": "r²SCAN+rVV10", "starting_structure": "a calculated one from the Alexandria database"}, "values": {"conductivity_W_per_m_K": 6.0, "conductivity_by_axis_W_per_m_K": {"a": 6.3, "b": 6.3, "c": 5.5}, "isotopically_pure_conductivity_W_per_m_K": 6.1, "conductivity_in_100_nm_grains_W_per_m_K": 3.5, "conductivity_by_axis_within_one_100_nm_grain_W_per_m_K": {"a": 3.9, "b": 3.7, "c": 3.0}, "frequency_below_which_heat_is_carried_in_100_nm_grains_cm-1": {"50%": 73, "90%": 136}, "percent_of_heat_by_the_lowest_three_branches_in_100_nm_grains": 60, "lattice_thermal_diffusivity_mm2_per_s": 4.4, "isochoric_heat_capacity_MJ_per_m3_K": 1.36, "heat_carriers": {"median_free_path_nm": 45, "median_speed_km_per_s": 2.4, "median_lifetime_ps": 16, "percent_of_heat_capacity_that_carries_half_the_heat": 1.4}, "frequency_below_which_heat_is_carried_cm-1": {"50%": 50, "90%": 124}, "percent_of_heat_by_frequency_cm-1": {"0 to 20": 19, "20 to 40": 22, "40 to 60": 18, "60 to 80": 13, "80 to 100": 9, "100 to 120": 7, "120 to 140": 6, "over 140": 5}, "percent_of_heat_by_branch": {"1": 39, "2": 18, "3": 18, "4": 4, "5": 3, "6": 3, "7 to 18": 16}, "modes_that_carry_the_most_heat": [{"branch": 1, "at": "q = (1/17, 1/13, 1/5)", "equivalent_wavevectors": 8, "frequency_cm-1": 20, "speed_km_per_s": 2.5, "lifetime_ps": 230, "percent_of_heat": 2.9}, {"branch": 1, "at": "q = (0, 1/13, 0)", "equivalent_wavevectors": 2, "frequency_cm-1": 10, "speed_km_per_s": 2.4, "lifetime_ps": 860, "percent_of_heat": 2.9}, {"branch": 1, "at": "q = (1/17, 0, 0)", "equivalent_wavevectors": 2, "frequency_cm-1": 11, "speed_km_per_s": 2.5, "lifetime_ps": 700, "percent_of_heat": 2.8}, {"branch": 2, "at": "q = (0, 1/13, 0)", "equivalent_wavevectors": 2, "frequency_cm-1": 10, "speed_km_per_s": 2.4, "lifetime_ps": 780, "percent_of_heat": 2.6}, {"branch": 1, "at": "q = (0, 0, 1/5)", "equivalent_wavevectors": 2, "frequency_cm-1": 12, "speed_km_per_s": 2.4, "lifetime_ps": 520, "percent_of_heat": 2.4}, {"branch": 3, "at": "q = (0, 1/13, 1/5)", "equivalent_wavevectors": 4, "frequency_cm-1": 30, "speed_km_per_s": 4.6, "lifetime_ps": 92, "percent_of_heat": 2.3}, {"branch": 1, "at": "q = (1/17, 0, 1/5)", "equivalent_wavevectors": 4, "frequency_cm-1": 17, "speed_km_per_s": 2.4, "lifetime_ps": 310, "percent_of_heat": 2.1}, {"branch": 2, "at": "q = (1/17, 0, 1/5)", "equivalent_wavevectors": 4, "frequency_cm-1": 17, "speed_km_per_s": 2.5, "lifetime_ps": 260, "percent_of_heat": 1.9}], "heat_capacity_weighted_anharmonic_linewidth_percent_of_frequency": 1.4, "cubic_forces_at_classical_thermal_displacements_percent_of_harmonic": 18, "four_phonon_percent_of_heat_carrying_phonons_scattering": 7, "tunnelling_percent_of_conductivity": 2}, "ground_state": {"method": "r²SCAN+rVV10", "program": "dft", "energy_above_hull_meV_per_atom": 19, "magnetic_order": "none"}, "notes_on_the_results": {"notes": ["The conductivity would be 8% higher without four-phonon scattering, and unchanged in the relaxation-time approximation.", "Our own correction for the longest sound waves, which phono3py's mesh samples poorly, gives 10% of the conductivity.", "The grains' walls are taken to scatter every phonon. The conductivity in grains includes 0.11 W/(m K) of tunnelling, which was calculated again with the walls' scattering added to the modes' widths. The values by axis within one grain include tunnelling.", "By the fitted force constants, the lowest optical mode at Γ is 87 cm⁻¹, moving the atoms mostly along a, with 61% of its kinetic energy on Ba and 30% on Sr; and the lowest mode of the waves that double the cell, at the zone-boundary point q = (0, 0, 1), is 55 cm⁻¹, moving the atoms mostly along b, with 65% of its kinetic energy on Ba, 20% on Sr and 15% on S (12% on S1). A mode can be low because its atoms are heavy, so these shares needn't show which atom is held most loosely.", "A separate calculation of its harmonic spectrum, by frozen waves, found no imaginary mode at its own wavevectors.", "The remaining notes are on the crystal's structure and ground state.", "Another structure of this formula, one from OQMD in space group P-3m1, lies 7 meV per atom below the crystal."]}, "run_times": {"this_property": ["Drawing of randomly displaced supercells: 1 s on 4 vCPUs (AMD EPYC).", "r²SCAN+rVV10 single point, 114 runs: from 3 s (24 atoms, 12 k-points) to 21 s (24 atoms, 16 k-points) on 16 vCPUs, summing to 15 min.", "r²SCAN+rVV10 single point, 46 runs: from 9 s (18 atoms, 12 k-points) to 26 s (30 atoms, 6 k-points) on 4 vCPUs, summing to 14 min.", "r²SCAN DFPT permittivity and Born charges with their ground state (6 atoms, 96 k-points, further k-points of its own for the field's response): 9 s on 16 vCPUs (AMD EPYC).", "phono3py and FourPhonon, phonon Boltzmann transport with three-phonon scattering and randomly sampled four-phonon processes, after a fit of force constants to given forces (6 atoms, 2,210 three-phonon q-points): 7.3 min on 16 vCPUs (Intel Xeon).", "Together these used 6.8 vCPU-hours."]}}